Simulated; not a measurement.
{"formula": "MoRh2Pd", "space_group": "Pmmn", "property": "Bader charges", "method": {"name": "r²SCAN, with Bader's analysis of the density", "program": "our DFT code", "known_error": "In our tests on over 100 crystals, our DFT code's and VASP's mean charges of an element differed by 0.01 e in the median, and by about 0.3 e at most, in perchlorates, where our DFT code's match a calculation with all the electrons."}, "notes": ["A Bader charge is not an oxidation state: in a salt it's usually smaller, and in an alloy it also counts how the atoms share the space.", "Our own script averages the atoms' charges, and gives any maximum of the density on a bond between two like atoms of a non-metal or metalloid to those atoms.", "Electrons between the atoms, as in an electride, count as an atom's unless the density has a maximum there."], "values": {"mean_charges_e": {"Mo": 1.03, "Rh": -0.34, "Pd": -0.36}, "mean_basin_volumes_Å3": {"Mo": 12.9, "Rh": 14.8, "Pd": 14.6}}, "structure": {"origin_choice": 2, "cell": {"a": 4.358, "b": 5.536, "c": 4.734}, "sites": [["Mo", "2a", 0.25, 0.25, 0.177], ["Rh", "4e", 0.25, 0.0023, 0.6734], ["Pd", "2b", 0.25, 0.75, 0.1657]], "relaxed_in": "r²SCAN", "starting_structure": "a calculated one from the Alexandria database"}, "ground_state": {"method": "r²SCAN", "program": "our DFT code", "energy_above_hull_meV_per_atom": 41, "magnetic_order": "none"}, "run_times": {"this_property": ["Our DFT code, r²SCAN single point with Bader charges (8 atoms, 756 k-points): 38 s on 4 vCPUs (Intel Xeon)."]}}